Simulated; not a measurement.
{"formula": "Cs2Mg(SCN)4·2H2O", "space_group": "C2/c", "property": "orbital make-up of the electronic states", "method": {"name": "r²SCAN+rVV10, with Löwdin's projections of the states", "program": "our DFT code", "known_error": "In our tests on 61 crystals, our DFT code and VASP agreed within 0.05 eV on a centre and 1 point on a share nine times in ten, but another choice of orbitals often changes a share by 10 to 60% of itself, and typically moves a centre by 0.1 eV, or by 0.3 for an early metal's d and 0.7 for a metal's p."}, "notes": ["Our DFT code projects the states on free atoms' orbitals, made orthogonal by Löwdin's method, and our own script averages over energy, so counts and shares are approximate.", "A shell's centre is the mean energy of the middle 80% of its filled states, over all its element's atoms, and its marks are the means around their 10% and 90% points. Its count includes its share of the bonds, so a formally empty shell has one too.", "What a shell has below the lowest energy that is counted, as in the 2s bands of N, O and F, is left out, so its count can be short.", "Energies are from the valence-band top, and states are counted down to −12 eV, or −17 for Cs 5p. A shell may have gaps between its marks, so its centre is a mean and needn't be a level. Weight in a distant band can pull a mark far out, and the centre too.", "The shares of the highest filled and the lowest empty state are means over any states that are degenerate with them. Those within 0.3 eV can differ, since a flatter band nearby can outweigh that state.", "The rest of the states lies in shells that aren't named, such as most elements' outer s, or in no orbital, as between the atoms. Most metals' empty p shells aren't projected on, so their neighbours' counts and shares take in part of that weight.", "The empty d shell of Cs isn't projected on, so the other atoms' shares take in part of that weight.", "These states are calculated without spin–orbit coupling, which would split Cs 5p.", "The remaining notes are on the crystal's structure and ground state.", "The gap in r²SCAN+rVV10 is typically 20 to 30% too narrow, by our tests."], "values": {"filled_shells": {"Cs 5p": {"electrons_per_atom": 6.0, "centre_eV": -7.1, "lower_mark_eV": -7.3, "upper_mark_eV": -6.0}, "C 2p": {"electrons_per_atom": 2.1, "centre_eV": -3.96, "lower_mark_eV": -5.3, "upper_mark_eV": -3.5}, "O 2p": {"electrons_per_atom": 5.1, "centre_eV": -5.4, "lower_mark_eV": -8.8, "upper_mark_eV": -2.8}, "N 2p": {"electrons_per_atom": 3.8, "centre_eV": -3.38, "lower_mark_eV": -5.9, "upper_mark_eV": -0.4}, "H 1s": {"electrons_per_atom": 0.4, "centre_eV": -8.31, "lower_mark_eV": -8.8, "upper_mark_eV": -5.0}, "S 3p": {"electrons_per_atom": 4.3, "centre_eV": -1.82, "lower_mark_eV": -5.9, "upper_mark_eV": -0.1}}, "shares_within_0.3_eV_of_the_valence_band_top_percent": {"S 3p": 73, "N 2p": 24, "the rest": 2}, "shares_within_0.3_eV_of_the_conduction_band_bottom_percent": {"C 2p": 36, "N 2p": 24, "S 3p": 8, "H 1s": 6, "O 2p": 1, "the rest": 25}, "shares_of_the_highest_filled_state_percent": {"S 3p": 73, "N 2p": 24, "the rest": 2}, "shares_of_the_lowest_empty_state_percent": {"C 2p": 36, "N 2p": 24, "S 3p": 8, "H 1s": 6, "O 2p": 1, "the rest": 25}}, "structure": {"cell": {"a": 15.512, "b": 11.355, "c": 11.187, "beta": 133.22}, "sites": [["Cs", "8f", 0.1472, 0.3679, 0.1597], ["Mg", "4a", 0, 0, 0], ["C", "8f", 0.0973, 0.2413, 0.4668], ["C", "8f", 0.2422, 0.1211, 0.117], ["O", "8f", 0.1078, 0.0525, 0.7471], ["N", "8f", 0.0553, 0.1512, 0.4578], ["N", "8f", 0.1484, 0.0911, 0.0616], ["H", "8f", 0.108, 0.1349, 0.772], ["H", "8f", 0.1119, 0.0067, 0.8238], ["S", "8f", 0.1267, 0.3417, 0.8045], ["S", "8f", 0.1523, 0.3674, 0.4817]], "relaxed_in": "r²SCAN+rVV10", "starting_structure": "a calculated one from the Materials Cloud three-dimensional crystals database, as copied in the data set Massive Atomic Diversity"}, "ground_state": {"method": "r²SCAN+rVV10", "program": "our DFT code", "energy_above_hull_meV_per_atom": 99, "magnetic_order": "none"}, "notes_on_the_results": {"notes": ["The highest energy at which Cs 5p holds most of the states is −6.93 eV, with no empty range between that and the next filled states."]}, "run_times": {"this_property": ["Our DFT code, r²SCAN+rVV10 single point with density of states (42 atoms, 4×4×4 k-mesh, 7×7×7 k-mesh for the density of states): 1.7 min on 16 vCPUs (AMD EPYC)."]}}